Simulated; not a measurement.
{"formula": "NaHSO4", "space_group": "P2_1/c", "property": "lattice thermal conductivity", "of": {"temperature_K": 600}, "method": {"name": "the phonons' Boltzmann equation with three-phonon, four-phonon and isotope scattering, and wave-like tunnelling between branches, on forces from r²SCAN", "program": "The DFT code, phono3py 4.13 and FourPhonon 1.3, with our own scripts for the force constants", "known_error": "In our tests near 300 K, some in PBEsol, crystals that were too anharmonic for this method or had imaginary modes came out at 0.3 to 4 times the measured value."}, "notes": ["The crystal is taken as perfectly ordered, and any mixing of its elements on one kind of site, as in a solid solution, would usually lower the conductivity, and greatly if their masses differ widely.", "An element's sites are numbered in the order in which the structure lists them.", "Wavevectors q are in the reciprocal axes of the conventional cell.", "The remaining notes are on the crystal's structure and ground state.", "The gap in r²SCAN is typically 20 to 30% too narrow, by our tests."], "caution": "Some of these results are doubtful; see the notes after them.", "structure": {"cell": {"a": 5.128, "b": 7.522, "c": 9.292, "beta": 113.06}, "sites": [["Na", "4e", 0.0132, 0.0059, 0.2968], ["H", "4e", 0.3885, 0.542, 0.6256], ["S", "4e", 0.4038, 0.2244, 0.0628], ["O", "4e", 0.2291, 0.1237, 0.5607], ["O", "4e", 0.2831, 0.067, 0.1323], ["O", "4e", 0.2983, 0.7447, 0.3349], ["O", "4e", 0.3641, 0.1698, 0.9038]], "relaxed_in": "r²SCAN", "starting_structure": "a calculated one from the Materials Project"}, "values": {"conductivity_W_per_m_K": null}, "ground_state": {"method": "r²SCAN", "program": "dft", "energy_above_hull_meV_per_atom": 0, "magnetic_order": "none"}, "notes_on_the_results": {"notes": ["The conductivity isn't settled, since the calculation gives its phonons a mean width of 23.1% of their frequencies, counting none as over 100%, which is too wide for the method, whose limit is 8%. That width may be the method's error, since the crystal has stiff bonds, with phonons up to 3231 cm⁻¹, and where such bonds swing, as in a molecular ion, this method can overstate four-phonon scattering. Without four-phonon scattering, whose calculated rates are unsure once they are so high, the mean width would be 5.6%. The fitted force constants give no imaginary phonon.", "The solution itself came to 1.13 W/(m K), as a mean over directions. That and the figures below may be far off, and count as no values. In our tests, crystals that were too anharmonic mostly came out at 0.4 to 0.9 times their measured conductivities, but CuI at 4 times. The force constants were fitted to the forces in 70 randomly displaced supercells, with Born charges found by perturbation theory with r²SCAN.", "By direction, the solution came to 1.12 W/(m K) along a, 1.39 along b and 0.92 along c, and its principal values are 0.87, 1.12 and 1.39. The lowest lies 3° from the normal to a and b.", "The heat capacity is 2.82 MJ/(m³ K). In displacements as large as classical thermal motion's, the cubic forces are 21% of the harmonic ones. The strongest bonds set that figure, which says little of a loosely held atom. Over all the modes, most of which carry little heat, the phonons' widths are on average 23.1% of their frequencies, and would be 5.6% without four-phonon scattering. Four-phonon collisions make 40% of the scattering of those that carry the heat.", "Half of the heat is carried by phonons below 46 cm⁻¹, and nine tenths below 179, in a spectrum that reaches 3231 and whose widest gap runs from 1381 to 3141. Half is carried by free paths of over 3.0 nm, in modes that hold 0.51% of the heat capacity. Half is carried by phonons that are faster than 2.4 km/s, and half by those that live longer than 0.96 ps. These medians follow whichever modes still carry the heat, so more scattering can raise them.", "By frequency, in steps of 100 cm⁻¹ from zero, the shares of the heat are 83, 9, 2, 0, 0 and 1%, with 5% above 600. By branch, counted from the lowest at each wavevector, the first 6 carry 26, 21, 28, 3, 1 and 1%, and the other 78 together 19%.", "These are the 8 modes with the largest shares of the heat on this mesh of 225 wavevectors, each with its number of equivalent wavevectors, its frequency, speed and lifetime, and their joint share: branch 3 at q = (1/9, 0, 0), ×2, 36 cm⁻¹, 4.5 km/s, 3.8 ps, 6.0%; branch 3 at q = (0, 1/5, 0), ×2, 35 cm⁻¹, 3.7 km/s, 2.9 ps, 3.9%; branch 3 at q = (1/9, 0, −1/5), ×2, 38 cm⁻¹, 4.3 km/s, 2.2 ps, 3.2%; branch 3 at q = (0, 0, 1/5), ×2, 35 cm⁻¹, 4.4 km/s, 2.1 ps, 3.0%; branch 3 at q = (0, 1/5, 1/5), ×4, 54 cm⁻¹, 3.9 km/s, 1.1 ps, 2.6%; branch 1 at q = (1/9, 1/5, 0), ×4, 24 cm⁻¹, 2.1 km/s, 3.6 ps, 2.4%; branch 3 at q = (1/9, 1/5, 0), ×4, 54 cm⁻¹, 3.8 km/s, 1.1 ps, 2.3%; branch 1 at q = (0, 0, 1/5), ×2, 19 cm⁻¹, 2.5 km/s, 4.6 ps, 2.1%. The modes nearest Γ also stand for the longer waves that the mesh misses, so their shares, and those of the lowest frequencies, depend on the mesh. The four-phonon rates are sampled at random, so the lifetime and share of a mode that is scattered mostly that way can be far off.", "It would be 23% higher without four-phonon scattering, the same with one isotope of each element, and the same by relaxation times. Tunnelling between modes gives 78% of it, or 0.88 W/(m K), which is left out of the shares of the heat above. Our own correction for the longest sound waves, which phono3py's mesh samples poorly, gives 4% of the conductivity. In grains of 100 nm, whose walls scatter every phonon, it is 1.11 W/(m K), or 98% as much. That includes 0.88 W/(m K) of tunnelling, which was calculated again with the walls' scattering added to the modes' widths. Of the heat in those grains, tunnelling aside, half is carried below 47 cm⁻¹ and nine tenths below 184, and the lowest three branches carry 74%. With tunnelling, the conductivity within such a grain is 1.11 W/(m K) along a, 1.38 along b and 0.91 along c. Tunnelling isn't calculated again for the mean values without four-phonon scattering and with one isotope of each element, but is held at 0.88 W/(m K).", "By the fitted force constants, the lowest optical mode at Γ is 67 cm⁻¹, with 68% of its kinetic energy on O (27% on O1 and 27% on O3) and 22% on S; and the lowest mode of the waves that double the cell, at q = (0, 0, 1/2), is 45 cm⁻¹, with 57% of its kinetic energy on O (16% on O1 and 16% on O3), 26% on S and 17% on Na. A mode can be low because its atoms are heavy, so these shares needn't show which atom is held most loosely.", "At 600 K its phonons are strongly damped. Heat then also shifts their frequencies, which is left out, and can change the value by a third or more. The widths and the four-phonon share may be too high, and the conductivity too low, since the crystal has stiff bonds, with phonons up to 3231 cm⁻¹, and where such bonds swing, as in a molecular ion, this method can overstate four-phonon scattering. Hydrogen's zero-point motion is large, and its effect on the force constants is left out. In our test, r²SCAN gave LiH 1.5 times its measured conductivity, and NaH 3 times a pressed pellet's.", "A separate calculation of its harmonic spectrum, by frozen waves, found no imaginary mode at its own wavevectors."]}, "run_times": {"this_property": ["Drawing of randomly displaced supercells: 3 s on 4 vCPUs (AMD EPYC).", "r²SCAN single point, 74 runs: from 5 s (140 atoms, 2 k-points) to 21 s (140 atoms, 6 k-points) on 16 vCPUs (AMD EPYC), summing to 14 min.", "r²SCAN DFPT permittivity and Born charges with their ground state (28 atoms, 36 k-points, further k-points of its own for the field's response): 14 s on 16 vCPUs (AMD EPYC).", "phono3py and FourPhonon, phonon Boltzmann transport with three-phonon scattering and randomly sampled four-phonon processes, after a fit of force constants to given forces (28 atoms, 225 three-phonon q-points): 14 min on 16 vCPUs (Intel Xeon).", "Together these used 7.4 vCPU-hours."]}}